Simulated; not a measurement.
{"formula": "CsFeZrSe3", "space_group": "P2_1/m", "property": "magnetic ground state among collinear orders", "method": {"name": "r²SCAN+rVV10", "program": "dft", "known_error": "On insulators without a U in our tests, it told rightly whether a magnet has a net moment or is an antiferromagnet in 124 of 135, missed measured ordered moments by 0.4 μB on average, and gave an order to 9 of 22 that really have none. Its competing phases and elements may have used any of our builds. Put on one zero, their energies agreed within 0.13 meV per atom in nine of ten, but about one magnetic run in fifty ended in another state."}, "notes": ["The moments are spins alone, and a site's is that within a sphere whose radius is about 0.4 of its atom's shortest bond.", "r²SCAN's large moments can open a gap in a chalcogenide or pnictide of Fe, Co or Ni that is really a metal, as FeSe is, though a real gap may also be over twice as wide.", "r²SCAN puts the magnetic metals Cr, Fe and Co too low in energy beside many of their compounds, so this crystal's energy above the hull may be too high."], "caution": "Some of these results are doubtful; see the notes after them.", "structure": {"cell": {"a": 9.331, "b": 3.905, "c": 10.079, "beta": 116.43}, "sites": [["Cs", "2e", 0.2418, 0.25, 0.2583], ["Fe", "2e", 0.0954, 0.25, 0.6175], ["Zr", "2e", 0.6941, 0.25, 0.1578], ["Se", "2e", 0.1185, 0.25, 0.867], ["Se", "2e", 0.5171, 0.25, 0.8529], ["Se", "2e", 0.7987, 0.25, 0.4587]], "relaxed_in": "r²SCAN+rVV10", "starting_structure": "a calculated one from the Alexandria database"}, "values": {"magnetic_order": "antiferromagnetic", "kind_of_order_is_decided_in_this_method": true, "net_moment_μB_per_formula_unit": 0.0, "site_moments_μB": {"Fe": [2.85, -2.85], "Zr": [0.21, -0.21]}, "list_of_orders": [{"order": "the ground state's order (spins opposed in all of the Fe–Fe pairs at 2.97 Å, none at 8.27 Å and none at 8.87 Å)", "energy_meV_per_magnetic_atom": -102}, {"order": "spins opposed in all of the Fe–Fe pairs at 2.97 Å, none at 8.27 Å and all at 8.87 Å", "energy_meV_per_magnetic_atom": -102}, {"order": "spins opposed in all of the Fe–Fe pairs at 2.97 Å, all at 8.27 Å and all at 8.87 Å", "energy_meV_per_magnetic_atom": -101}, {"order": "spins opposed in half of the Fe–Fe pairs at 2.97 Å, half at 8.27 Å and half at 8.87 Å", "energy_meV_per_magnetic_atom": -88}, {"order": "parallel spins", "energy_meV_per_magnetic_atom": 0}]}, "ground_state": {"method": "r²SCAN+rVV10", "program": "dft", "energy_above_hull_meV_per_atom": 15}, "notes_on_the_results": {"notes": ["By their coarse meshes of k-points, the list's energies can be several meV off.", "Spins are opposed in all of the Fe–Fe pairs at 2.97 Å and in none at 3.91 Å. The spins form (001) layers 2.1 to 6.9 Å apart, two up and two down.", "This is the lowest state found from 17 collinear starts. The list's distances and energies, per Fe, are from rougher runs with fewer k-points, on one structure close to the final one. With the two compared states relaxed and with the full k-points, this state lies 70 meV per Fe below parallel spins. The list leaves out further states, from +3.1 up."]}}